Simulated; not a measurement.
{"formula": "Gd3MoO7", "space_group": "P2_12_12_1", "property": "electronic permittivity and Born charges", "method": {"name": "HSE06 perturbation theory, with the ions held, on the structure from r²SCAN+U (U = 2.7 eV on Mo), in its magnetic order", "program": "dft", "known_error": "In our tests of HSE06 on 15 magnetic insulators, beside four in which it gave no value or didn't finish, the electronic permittivity was typically 6% from the measured one, and no crystal's mean error was much over 10%, except in two compounds of Eu, whose values were 20 and 51% too high, but no tested crystal had a moment on a 4d or 5d metal."}, "notes": ["The indices and the reflectance, at normal incidence, hold well below the gap and above the vibrations, and the polarisability is by Clausius and Mossotti's relation. A single permittivity is a mean over directions, and the single index and the reflectance follow from the mean electronic permittivity. The principal indices are listed lowest first, and the birefringence is their spread.", "Tensors have x along a and y in the plane of a and b, and a Born tensor is that of the atom at its site's listed position, with a row for each direction of the field. An element's sites are numbered in the structure's order.", "The structure's stability wasn't tested in HSE06.", "The remaining notes are on the crystal's structure and ground state.", "The gap in r²SCAN+U may be too narrow, but a U on Mo or W can also open a gap in a crystal that is really a metal.", "r²SCAN+U can choose the wrong magnetic order, or give one to a crystal that really has none."], "values": {"electronic_permittivity": 4.53, "refractive_index": 2.13, "principal_refractive_indices": [2.099, 2.138, 2.147], "birefringence": 0.047, "reflectance_below_the_gap": 0.13, "electronic_polarisability_Å3_per_formula_unit": 19.1, "electronic_permittivity_tensor": [[4.41, 0, 0], [0, 4.61, 0], [0, 0, 4.57]], "born_charges_e": [{"site": "Gd1", "mean": 3.92, "tensor": [[3.94, -0.05, 0.11], [-0.23, 4.23, -0.03], [0.31, -0.01, 3.58]]}, {"site": "Gd2", "mean": 4.11, "tensor": [[4.0, 0.09, -0.09], [-0.02, 3.64, 0.08], [0.14, 0.01, 4.71]]}, {"site": "Gd3", "mean": 4.16, "tensor": [[3.98, -0.26, 0.23], [0.12, 3.92, -0.04], [0.17, 0.04, 4.59]]}, {"site": "Mo", "mean": 6.38, "tensor": [[6.26, 0.07, -0.52], [-1.02, 6.5, -0.32], [-0.29, -0.34, 6.38]]}, {"site": "O1", "mean": -2.68, "tensor": [[-2.81, -0.33, 0.31], [-0.23, -2.48, 0.06], [-0.06, 0.01, -2.74]]}, {"site": "O2", "mean": -2.68, "tensor": [[-3.03, -0.27, 0.03], [-0.19, -2.33, 0.06], [0.09, -0.05, -2.67]]}, {"site": "O3", "mean": -2.75, "tensor": [[-1.46, 0.14, 0.11], [0.16, -4.99, -0.04], [0.05, 0, -1.8]]}, {"site": "O4", "mean": -2.57, "tensor": [[-2.12, -0.17, 1.37], [-0.25, -2.08, 0.66], [1.33, 0.45, -3.51]]}, {"site": "O5", "mean": -2.71, "tensor": [[-3.02, 0.19, 1.23], [0.25, -2.07, -0.43], [1.2, -0.22, -3.02]]}, {"site": "O6", "mean": -2.63, "tensor": [[-2.92, -0.19, -1.35], [-0.28, -2.13, -0.35], [-1.31, -0.23, -2.83]]}, {"site": "O7", "mean": -2.57, "tensor": [[-2.81, 0.23, -0.63], [0.23, -2.21, 0.38], [-0.62, 0.27, -2.68]]}]}, "structure": {"cell": {"a": 7.489, "b": 7.473, "c": 10.569}, "sites": [["Gd", "4a", 0.038, 0.0134, 0.2443], ["Gd", "4a", 0.1987, 0.2535, 0.5173], ["Gd", "4a", 0.217, 0.2444, 0.9673], ["Mo", "4a", 0.004, 0.5, 0.7495], ["O", "4a", 0.0006, 0.7674, 0.3826], ["O", "4a", 0.038, 0.7483, 0.116], ["O", "4a", 0.0892, 0.2539, 0.7432], ["O", "4a", 0.1244, 0.5535, 0.6023], ["O", "4a", 0.1799, 0.9626, 0.6246], ["O", "4a", 0.1977, 0.5323, 0.8724], ["O", "4a", 0.2169, 0.961, 0.8725]], "relaxed_in": "r²SCAN+U (U = 2.7 eV on Mo)", "starting_structure": "a calculated one from the Materials Project"}, "ground_state": {"method": "r²SCAN+U", "program": "dft", "energy_above_hull_meV_per_atom": 0, "magnetic_order": "antiferromagnetic"}, "run_times": {"this_property": ["HSE06 single point (44 atoms, 8 k-points, spin-polarised): 24 min on 16 vCPUs (AMD EPYC).", "HSE06 DFPT permittivity and Born charges with their ground state (44 atoms, 8 k-points, spin-polarised): 1.8 h on 32 vCPUs (AMD EPYC).", "Together these used 64 vCPU-hours."]}}